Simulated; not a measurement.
{"formula": "Eu2ZnGa", "space_group": "Fm-3m", "property": "relaxed structure and formation energy", "method": {"name": "r²SCAN", "program": "dft", "known_error": "On alloys and other crystals with few anions or none in our tests, it missed measured formation enthalpies by 0.05 eV per atom and volumes by 1.5% on average. Its competing phases and elements may have used any of our builds. Put on one zero, their energies agreed within 0.13 meV per atom in nine of ten, but about one magnetic run in fifty ended in another state."}, "notes": ["A learned potential took the relaxation's first steps, and DFT finished it. No distortion of lower symmetry was looked for, except any that an order of spins or orbitals brings, so the crystal may be unstable against one.", "The hull is built from a list of measured and predicted phases of these elements, in the same method. Most of those were relaxed by a learned potential and then loosely by DFT, which in a few left the potential's cell as it was.", "The states at the Fermi level are averaged over about 0.1 eV.", "Our list of phases has no other structure of this formula, so none was compared.", "The relaxed crystal is itself among the listed phases, one from the Materials Project.", "r²SCAN puts Eu's filled 4f levels too high, which narrows the gap of a compound of divalent Eu or closes it, and its volume can be 5% too small.", "r²SCAN can choose the wrong magnetic order in a metal."], "caution": "Some of these results are doubtful; see the notes after them.", "values": {"formation_energy_eV_per_atom": -0.417, "energy_above_hull_meV_per_atom": 3, "cohesive_energy_eV_per_atom": 2.59, "band_gap_eV": 0.0, "states_at_fermi_level_per_eV_per_atom": 0.73, "unenhanced_sommerfeld_coefficient_mJ_per_K2_per_mol_of_atoms": 1.72, "density_g_per_cm3": 7.04, "volume_Å3_per_atom": 25.89, "magnetic_order": "antiferromagnetic", "kind_of_order_is_decided_in_this_method": true, "net_moment_μB_per_formula_unit": 0.0, "dimensions_of_bonding": 3, "is_polar": false, "nearest_neighbours_Å": {"Eu–Ga": 3.23, "Eu–Zn": 3.23}, "neighbours": {"Eu": "4 Ga at 3.23 Å, 4 Zn at 3.23 Å and 6 Eu at 3.73 Å", "Zn": "8 Eu at 3.23 Å [cube]", "Ga": "8 Eu at 3.23 Å [cube]"}, "shortest_distances_of_other_pairs_Å": {"Zn–Ga": 3.73}, "lowest_mixture_of_other_formulas": [{"formula": "EuGa", "space_group": "I4/mmm", "share_of_atoms": 0.5, "formation_energy_eV_per_atom": -0.549, "structure_is_by_analogy": true}, {"formula": "EuZn", "space_group": "Pm-3m", "share_of_atoms": 0.5, "formation_energy_eV_per_atom": -0.292, "structure_is_from": "the Materials Project"}], "energy_above_that_mixture_meV_per_atom": 3}, "structure": {"cell": {"a": 7.454}, "sites": [["Eu", "8c", 0.25, 0.25, 0.25], ["Zn", "4a", 0, 0, 0], ["Ga", "4b", 0.5, 0.5, 0.5]], "relaxed_in": "r²SCAN", "before_relaxation": {"source": "a calculated one from the Materials Project", "space_group": "Fm-3m", "cell": {"a": 7.483}, "sites": [["Eu", "8c", 0.25, 0.25, 0.25], ["Zn", "4a", 0, 0, 0], ["Ga", "4b", 0.5, 0.5, 0.5]]}}, "notes_on_the_results": {"notes": ["The formation energy is relative to distorted bcc Eu (antiferromagnetic in r²SCAN), hcp Zn and α-Ga.", "The EuGa in the mixture lies 5 meV per atom below a measured form, which is in space group P-1 (COD 8103654).", "In its magnetic order, a distortion strains the crystal by up to 0.7%, which is averaged out in the structure that is given."]}, "run_times": {"relaxation_and_ground_state": ["The learned potential PET-OMat, first guess at the structure, which DFT may not use (4 atoms): 11 s on 4 vCPUs (AMD EPYC).", "r²SCAN single point, 11 runs (spin-polarised): from 8 s (4 atoms, 5×5×5 k-mesh) to 41 s (8 atoms, 490 k-points) on 4 vCPUs (Intel Xeon), summing to 3.3 min.", "r²SCAN relaxation (4 atoms, 7×7×7 k-mesh, spin-polarised, 4 steps): 15 s on 4 vCPUs (Intel Xeon).", "r²SCAN relaxation, 2 runs (spin-polarised, 4 steps): 14 s (4 atoms, 13×13×13 k-mesh) and 17 s (8 atoms, 490 k-points) on 16 vCPUs (Intel Xeon).", "r²SCAN single point with band energies (8 atoms, 490 k-points, bands at 123 k-points, spin-polarised): 22 s on 16 vCPUs (Intel Xeon).", "Together these used 29 vCPU-minutes."]}}